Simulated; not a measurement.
{"formula": "LaPd2Sb2", "space_group": "P4/nmm", "property": "thermal expansion", "method": {"name": "harmonic phonons by finite displacements in r²SCAN", "program": "Our DFT code for the forces and phonopy 4.13 for the interpolation, with our own scripts for the force constants and sums", "known_error": "In our tests of r²SCAN, 11 of 136 crystals with a measured structure had an imaginary mode, and in 7 crystals whose lowest mode was at 20i to 73i cm⁻¹, VASP's lay within 9 cm⁻¹ of it."}, "notes": ["The electrons are smeared by 0.15 eV, which weakens any anomaly that comes from the Fermi surface.", "In a metal an imaginary mode can depend on the functional: in our test on a compound without moments, one of about 70i cm⁻¹ in r²SCAN was a real 75 in PBEsol.", "The k-points can move a metal's low modes far: in our tests a denser mesh raised one by half in one metal, and made a large imaginary one real in another.", "The values leave out spin–orbit coupling."], "caution": "Some of these results are doubtful; see the notes after them.", "values": {"mean_linear_expansion_at_300_K_1e-6_per_K": null}, "structure": {"origin_choice": 2, "cell": {"a": 4.684, "c": 10.472}, "sites": [["La", "2c", 0.25, 0.25, 0.2415], ["Pd", "2a", 0.75, 0.25, 0], ["Pd", "2c", 0.25, 0.25, 0.624], ["Sb", "2b", 0.75, 0.25, 0.5], ["Sb", "2c", 0.25, 0.25, 0.8728]], "relaxed_in": "r²SCAN", "starting_structure": "a calculated one from the Materials Project"}, "ground_state": {"method": "r²SCAN", "program": "our DFT code", "energy_above_hull_meV_per_atom": 0, "magnetic_order": "none"}, "notes_on_the_results": {"notes": ["No expansion was calculated, since the quasi-harmonic approximation needs every phonon to be real.", "There are imaginary modes at 2 of the 6 wavevectors that were calculated. The lowest calculated mode is 27i cm⁻¹ at Z. It has 54% of its kinetic energy on Pd and 40% on Sb, and moves the atoms mostly perpendicular to c. Pd moves furthest. So the crystal, as calculated, would distort at 0 K, unless zero-point motion prevents it. Heat can make such a structure stable, which harmonic phonons can't show.", "The remaining notes are on the crystal's structure and ground state.", "Learned potentials relaxed some other structures of this formula and put them higher, and DFT didn't calculate them, so one may still be lower."]}, "run_times": {"this_property": ["Our DFT code, r²SCAN single point (10 atoms, 512 k-points): 43 s on 4 vCPUs (Intel Xeon).", "Our DFT code, r²SCAN single point, 45 runs: from 25 s (10 atoms, 1,152 k-points) to 8.9 min (20 atoms, 576 k-points) on 16 vCPUs, summing to 2.0 h.", "phonopy, phonon spectrum and thermal properties from given force constants (10 atoms): 2 s on 4 vCPUs (AMD EPYC).", "phonopy, phonon density of states from given force constants (10 atoms): 2 s on 4 vCPUs (AMD EPYC).", "Together these used 33 vCPU-hours."]}}